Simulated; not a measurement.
{"pair": "Si–Rh", "atomic_numbers": [14, 45], "series": ["Short-range repulsion between Si and another atom", "Short-range repulsion between Rh and another atom"], "about": "The energy of two neutral atoms as they're pushed together, over that of the separate atoms in the same method. It sets how an ion scatters and slows in plasma etching, sputtering and implantation. Each value is that of the lowest electronic state found with the nuclei at rest. A real collision can be too fast to stay in that state, and can eject electrons, and in a solid the neighbours change the last few eV.", "method": "All-electron calculations in PySCF, spin-unrestricted, with scalar relativity (spin-free X2C), Gaussian nuclei, density fitting and no spin–orbit coupling. The basis is Dyall's uncontracted all-electron triple-zeta one, to which we added even-tempered diffuse functions, and d and f functions in its gaps. It has no counterpoise correction. Of the functionals, r²SCAN is the main one, and only ωB97M-V has a term for dispersion.", "search": "At each distance r²SCAN searched the spins and the numbers of filled σ, π, δ and φ orbitals, in the like double-zeta basis, with real orbitals and the symmetry C2v. It moved one electron at a time, tried the neighbouring distances' configurations and orbitals, and tried opposite spins on the two atoms. The other methods ranked up to twelve of its configurations within 2 eV of its lowest, in that basis. Its own lowest few and each of theirs were then run in the triple-zeta basis, where each method gives its lowest. They all start from r²SCAN's orbitals, so they can miss a state that it puts higher or lacks, as where Hartree–Fock would part the two spins further, or slide into another of the same symmetry. No solution's stability was tested, so one may be a saddle point, and too high. For each free atom, up to eight within 2 eV were run in every method. A d-block atom was also run from every high-spin filling of its s and d orbitals, and of their hybrids. Under about 100 eV, Hartree–Fock then made a like search of its own for the pair, and gives the lower of its two results. MP2 and CCSD(T) weren't run on that search's states.", "correlated_methods": "CCSD(T) is unrestricted MP2 in the triple-zeta basis, plus the difference between CCSD(T) and MP2 in the double-zeta one, without its highest empty orbitals. For the pair it's the lowest over the configurations that are lowest in r²SCAN, ωB97M-V or MP2. A run with an amplitude over 0.6 has broken down, and isn't counted, for the pair or for an atom. CCSD(T) also needs the same Hartree–Fock determinant in both bases. So under 100 eV it isn't given where a jump in the difference between their MP2 correlation energies suggests otherwise, as at about 0.2% of points. MP2 and CCSD(T) correlate the outer 29 of the 59 electrons, and are given only at distances where a gap still lies between those and the rest. In MP2 tests of four heavy pairs that freeze shallow shells, that raised the repulsion by up to 4% at 20 to 110 eV, and by up to 16% at a few eV.", "formulas": "ZBL, Kr–C and Molière aren't calculations of this pair. They're the general screened Coulomb formulas that simulators of sputtering and implantation use, with the last two on Firsov's screening length, as in SDTrimSP's manual (Mutzke et al., report IPP 2019-02).", "numerical_checks": "A sample of 89 pairs was searched again, about twice as widely. Atoms with open d shells are the hardest to search, and there is one such atom in 39 of those pairs, and two in 14. Of the sample's 1845 distances, the second search was over 0.05 eV lower at 5 (at worst by 0.08 eV, for Mg–La at 2.2 Å, or 4% of its energy of 2.11 eV), and the first at 4 (at worst by 0.12 eV, for Br–Zr at 2 Å, or 7.1% of its energy of -1.67 eV). At 24 test geometries of 12 pairs, a much finer grid, exact integrals on the same density, and dropping fewer nearly dependent functions each moved r²SCAN's repulsion by at most 0.004 eV, and at most 0.7%.", "lab_check": "This sort of pair hasn't been checked against measurements, which we have only for pairs of noble gases. Pairs of noble gases missed our check against 26 curves of 14 pairs, which were fitted to the scattering of fast beams between 1954 and 1974, and mostly come from one review (Leonas, Sov. Phys. Usp. 15, 266 (1973)). At the middles of those curves, from 0.4 to 78 eV, r²SCAN's closest approach is off by a mean 5.4% (the mark was 5%, the signed mean is +3.7% and the worst 13%), CCSD(T)'s by 5.4% and the ZBL formula's by 9.7%. In its changes between pairs, of a mean 0.61 Å, r²SCAN is off by 21% (the mark was a third), with the right sign in 219 of the 222 over 0.1 Å.", "doubts": ["Some of these results are doubtful; see the notes after them."], "free_atoms_in_r²SCAN": {"Si": {"spin": 2, "highest_filled_level_eV": -4.9}, "Rh": {"spin": 3, "highest_filled_level_eV": -4.94, "spin_in_other_methods": {"LDA": 1, "MP2": 1}}}, "energies_eV": [{"distance_Å": 0.2, "r²SCAN": 11303.3, "LDA": 11283.9, "PBE0": 11299.5, "ωB97M-V": 11303.8, "Hartree–Fock": 11313.8, "MP2": 11308.7, "CCSD(T)": 11309.7, "ZBL": 11257.7, "Kr–C": 11076.6, "Molière": 10763.6}, {"distance_Å": 0.25, "r²SCAN": 6926.2, "LDA": 6910.4, "PBE0": 6923.3, "ωB97M-V": 6926.6, "Hartree–Fock": 6934.0, "MP2": 6929.1, "CCSD(T)": 6930.0, "ZBL": 6943.7, "Kr–C": 6889.6, "Molière": 6844.1}, {"distance_Å": 0.3, "r²SCAN": 4553.3, "LDA": 4539.2, "PBE0": 4550.9, "ωB97M-V": 4553.6, "Hartree–Fock": 4560.9, "MP2": 4555.7, "CCSD(T)": 4556.6, "ZBL": 4533.0, "Kr–C": 4535.0, "Molière": 4647.9}, {"distance_Å": 0.35, "r²SCAN": 3170.9, "LDA": 3158.1, "PBE0": 3169.2, "ωB97M-V": 3171.7, "Hartree–Fock": 3180.1, "MP2": 3173.9, "CCSD(T)": 3175.1, "ZBL": 3086.5, "Kr–C": 3107.2, "Molière": 3304.2}, {"distance_Å": 0.4, "r²SCAN": 2256.4, "LDA": 2246.4, "PBE0": 2255.2, "ωB97M-V": 2257.3, "Hartree–Fock": 2263.4, "MP2": 2258.4, "CCSD(T)": 2259.5, "ZBL": 2172.0, "Kr–C": 2194.9, "Molière": 2426.7}, {"distance_Å": 0.45, "r²SCAN": 1612.9, "LDA": 1604.9, "PBE0": 1612.0, "ωB97M-V": 1613.5, "Hartree–Fock": 1617.4, "MP2": 1613.3, "CCSD(T)": 1614.3, "ZBL": 1569.6, "Kr–C": 1588.6, "Molière": 1824.8}, {"distance_Å": 0.5, "r²SCAN": 1177.5, "LDA": 1170.9, "PBE0": 1177.0, "ωB97M-V": 1178.1, "Hartree–Fock": 1181.6, "MP2": 1177.5, "CCSD(T)": 1178.4, "ZBL": 1159.2, "Kr–C": 1173.2, "Molière": 1396.5}, {"distance_Å": 0.6, "r²SCAN": 672.0, "LDA": 666.3, "PBE0": 671.6, "ωB97M-V": 672.1, "Hartree–Fock": 676.1, "MP2": 671.8, "CCSD(T)": 672.5, "ZBL": 665.6, "Kr–C": 671.9, "Molière": 848.8}, {"distance_Å": 0.7, "r²SCAN": 407.0, "LDA": 402.4, "PBE0": 406.7, "ωB97M-V": 407.1, "Hartree–Fock": 410.6, "MP2": 406.8, "CCSD(T)": 407.5, "ZBL": 402.7, "Kr–C": 404.9, "Molière": 533.7}, {"distance_Å": 0.8, "r²SCAN": 253.8, "LDA": 249.9, "PBE0": 253.6, "ωB97M-V": 254.1, "Hartree–Fock": 257.4, "MP2": 253.5, "CCSD(T)": 254.3, "ZBL": 253.2, "Kr–C": 253.7, "Molière": 343.3}, {"distance_Å": 0.9, "r²SCAN": 158.1, "LDA": 154.8, "PBE0": 158.1, "ωB97M-V": 158.5, "Hartree–Fock": 161.8, "MP2": 157.8, "CCSD(T)": 158.7, "ZBL": 164.0, "Kr–C": 163.7, "Molière": 224.6}, {"distance_Å": 1.0, "r²SCAN": 96.28, "LDA": 93.15, "PBE0": 96.35, "ωB97M-V": 96.45, "Hartree–Fock": 100.9, "MP2": 95.65, "CCSD(T)": 96.69, "ZBL": 108.8, "Kr–C": 108.1, "Molière": 148.8}, {"distance_Å": 1.1, "r²SCAN": 57.52, "LDA": 54.78, "PBE0": 57.7, "ωB97M-V": 57.64, "Hartree–Fock": 61.83, "MP2": 56.45, "CCSD(T)": 57.73, "ZBL": 73.71, "Kr–C": 72.64, "Molière": 99.6}, {"distance_Å": 1.2, "r²SCAN": 33.62, "LDA": 31.21, "PBE0": 33.88, "ωB97M-V": 33.78, "Hartree–Fock": 37.92, "MP2": 32.53, "CCSD(T)": 33.79, "ZBL": 50.83, "Kr–C": 49.49, "Molière": 67.22}, {"distance_Å": 1.3, "r²SCAN": 18.88, "LDA": 16.69, "PBE0": 19.15, "ωB97M-V": 19.0, "Hartree–Fock": 23.11, "MP2": 17.74, "CCSD(T)": 19.03, "ZBL": 35.62, "Kr–C": 34.09, "Molière": 45.69}, {"distance_Å": 1.4, "r²SCAN": 9.681, "LDA": 7.614, "PBE0": 9.943, "ωB97M-V": 9.765, "Hartree–Fock": 13.92, "MP2": 8.444, "CCSD(T)": 9.794, "ZBL": 25.34, "Kr–C": 23.69, "Molière": 31.24}, {"distance_Å": 1.5, "r²SCAN": 3.886, "LDA": 1.895, "PBE0": 4.156, "ωB97M-V": 3.953, "Hartree–Fock": 8.211, "MP2": 2.558, "CCSD(T)": 3.974, "ZBL": 18.26, "Kr–C": 16.57, "Molière": 21.47}, {"distance_Å": 1.6, "r²SCAN": 0.252, "LDA": -1.689, "PBE0": 0.542, "ωB97M-V": 0.325, "Hartree–Fock": 4.698, "MP2": -1.103, "CCSD(T)": 0.326, "ZBL": 13.33, "Kr–C": 11.66, "Molière": 14.82}, {"distance_Å": 1.8, "r²SCAN": -3.255, "LDA": -5.126, "PBE0": -2.909, "ωB97M-V": -3.119, "Hartree–Fock": 1.276, "MP2": -4.543, "CCSD(T)": -3.224, "ZBL": 7.348, "Kr–C": 5.858, "Molière": 7.143}, {"distance_Å": 2.0, "r²SCAN": -4.134, "LDA": -5.956, "PBE0": -3.737, "ωB97M-V": -3.905, "Hartree–Fock": 0.003, "MP2": -6.012, "CCSD(T)": -4.184, "ZBL": 4.21, "Kr–C": 2.985, "Molière": 3.486}], "closest_approach": {"about": "The turning point of a head-on collision with that energy in the centre-of-mass frame, by interpolating each method's energies.", "values": [{"energy_eV": 1, "distance_Å": {"r²SCAN": 1.574, "LDA": 1.521, "PBE0": 1.584, "ωB97M-V": 1.577, "Hartree–Fock": 1.823, "MP2": 1.536, "CCSD(T)": 1.577, "ZBL": 2.572, "Kr–C": 2.331, "Molière": 2.355}, "formulas'_errors_in_%_of_r²SCAN's_distance": {"ZBL": 63.4, "Kr–C": 48.1, "Molière": 49.6}, "of_the_methods_but_Hartree–Fock": {"spread_in_%_of_r²SCAN's_distance": 4.0, "against_ZBL": "all stop the atoms closer together"}}, {"energy_eV": 3, "distance_Å": {"r²SCAN": 1.52, "LDA": 1.477, "PBE0": 1.527, "ωB97M-V": 1.522, "Hartree–Fock": 1.68, "MP2": 1.491, "CCSD(T)": 1.522, "ZBL": 2.128, "Kr–C": 1.998, "Molière": 2.042}, "formulas'_errors_in_%_of_r²SCAN's_distance": {"ZBL": 40.0, "Kr–C": 31.5, "Molière": 34.3}, "of_the_methods_but_Hartree–Fock": {"spread_in_%_of_r²SCAN's_distance": 3.3, "against_ZBL": "all stop the atoms closer together"}}, {"energy_eV": 10, "distance_Å": {"r²SCAN": 1.396, "LDA": 1.369, "PBE0": 1.399, "ωB97M-V": 1.397, "Hartree–Fock": 1.463, "MP2": 1.38, "CCSD(T)": 1.397, "ZBL": 1.695, "Kr–C": 1.644, "Molière": 1.707}, "formulas'_errors_in_%_of_r²SCAN's_distance": {"ZBL": 21.4, "Kr–C": 17.8, "Molière": 22.3}, "of_the_methods_but_Hartree–Fock": {"spread_in_%_of_r²SCAN's_distance": 2.2, "against_ZBL": "all stop the atoms closer together"}}, {"energy_eV": 30, "distance_Å": {"r²SCAN": 1.221, "LDA": 1.207, "PBE0": 1.222, "ωB97M-V": 1.221, "Hartree–Fock": 1.248, "MP2": 1.214, "CCSD(T)": 1.222, "ZBL": 1.35, "Kr–C": 1.335, "Molière": 1.411}, "formulas'_errors_in_%_of_r²SCAN's_distance": {"ZBL": 10.6, "Kr–C": 9.4, "Molière": 15.6}, "of_the_methods_but_Hartree–Fock": {"spread_in_%_of_r²SCAN's_distance": 1.3, "against_ZBL": "all stop the atoms closer together"}}, {"energy_eV": 100, "distance_Å": {"r²SCAN": 0.992, "LDA": 0.986, "PBE0": 0.993, "ωB97M-V": 0.993, "Hartree–Fock": 1.002, "MP2": 0.991, "CCSD(T)": 0.993, "ZBL": 1.021, "Kr–C": 1.019, "Molière": 1.099}, "formulas'_errors_in_%_of_r²SCAN's_distance": {"ZBL": 2.9, "Kr–C": 2.7, "Molière": 10.7}, "of_the_methods_but_Hartree–Fock": {"spread_in_%_of_r²SCAN's_distance": 0.7, "against_ZBL": "all stop the atoms closer together"}}, {"energy_eV": 300, "distance_Å": {"r²SCAN": 0.764, "LDA": 0.761, "PBE0": 0.764, "ωB97M-V": 0.765, "Hartree–Fock": 0.767, "MP2": 0.764, "CCSD(T)": 0.765, "ZBL": 0.763, "Kr–C": 0.763, "Molière": 0.831}, "formulas'_errors_in_%_of_r²SCAN's_distance": {"ZBL": -0.2, "Kr–C": -0.1, "Molière": 8.8}, "of_the_methods_but_Hartree–Fock": {"spread_in_%_of_r²SCAN's_distance": 0.4, "against_ZBL": "they disagree on the sign"}}, {"energy_eV": 1000, "distance_Å": {"r²SCAN": 0.528, "LDA": 0.527, "PBE0": 0.528, "ωB97M-V": 0.528, "Hartree–Fock": 0.528, "MP2": 0.528, "CCSD(T)": 0.528, "ZBL": 0.526, "Kr–C": 0.528, "Molière": 0.566}, "formulas'_errors_in_%_of_r²SCAN's_distance": {"ZBL": -0.4, "Kr–C": 0.0, "Molière": 7.3}, "of_the_methods_but_Hartree–Fock": {"spread_in_%_of_r²SCAN's_distance": 0.2, "against_ZBL": "all stop the atoms farther apart"}}, {"energy_eV": 3000, "distance_Å": {"r²SCAN": 0.358, "LDA": 0.3574, "PBE0": 0.3579, "ωB97M-V": 0.358, "Hartree–Fock": 0.3584, "MP2": 0.3581, "CCSD(T)": 0.3582, "ZBL": 0.3539, "Kr–C": 0.3549, "Molière": 0.3652}, "formulas'_errors_in_%_of_r²SCAN's_distance": {"ZBL": -1.1, "Kr–C": -0.9, "Molière": 2.0}, "of_the_methods_but_Hartree–Fock": {"spread_in_%_of_r²SCAN's_distance": 0.2, "against_ZBL": "all stop the atoms farther apart"}}]}, "momentum_transfer_cross_section": {"about": "The classical scattering integral of 1 − cos θ over the impact area, at that energy in the centre-of-mass frame, by our own quadrature. A calculated curve counts only where it's positive, so the pair's attraction is left out. The nuclear stopping is the energy that the moving atom loses to one at rest, integrated over the impact area, and so is that area times half its loss in a head-on collision. It's for the elements' mean masses, and leaves out electronic stopping.", "values": [{"energy_eV": 100, "area_Å²": {"r²SCAN": 3.57, "LDA": 3.52, "PBE0": 3.57, "ωB97M-V": 3.57, "Hartree–Fock": 3.63, "MP2": 3.56, "CCSD(T)": 3.58, "ZBL": 3.89, "Kr–C": 3.87, "Molière": 4.44}, "formulas'_errors_in_%_of_r²SCAN's_area": {"ZBL": 9.1, "Kr–C": 8.5, "Molière": 24.4}, "nuclear_stopping": {"Si on Rh": {"energy_in_the_laboratory_eV": 127, "eV_Å²": {"r²SCAN": 153.0, "ZBL": 167.0}}, "Rh on Si": {"energy_in_the_laboratory_eV": 466, "eV_Å²": {"r²SCAN": 561.0, "ZBL": 612.0}}}}, {"energy_eV": 300, "area_Å²": {"r²SCAN": 2.24, "LDA": 2.23, "PBE0": 2.24, "ωB97M-V": 2.24, "Hartree–Fock": 2.25, "MP2": 2.24, "CCSD(T)": 2.25, "ZBL": 2.24, "Kr–C": 2.25, "Molière": 2.65}, "formulas'_errors_in_%_of_r²SCAN's_area": {"ZBL": 0.0, "Kr–C": 0.2, "Molière": 18.3}, "nuclear_stopping": {"Si on Rh": {"energy_in_the_laboratory_eV": 382, "eV_Å²": {"r²SCAN": 289.0, "ZBL": 289.0}}, "Rh on Si": {"energy_in_the_laboratory_eV": 1399, "eV_Å²": {"r²SCAN": 1060.0, "ZBL": 1060.0}}}}, {"energy_eV": 1000, "area_Å²": {"r²SCAN": 1.13, "LDA": 1.13, "PBE0": 1.13, "ωB97M-V": 1.13, "Hartree–Fock": 1.13, "MP2": 1.13, "CCSD(T)": 1.13, "ZBL": 1.11, "Kr–C": 1.12, "Molière": 1.32}, "formulas'_errors_in_%_of_r²SCAN's_area": {"ZBL": -1.6, "Kr–C": -0.9, "Molière": 16.5}, "nuclear_stopping": {"Si on Rh": {"energy_in_the_laboratory_eV": 1273, "eV_Å²": {"r²SCAN": 486.0, "ZBL": 478.0}}, "Rh on Si": {"energy_in_the_laboratory_eV": 4664, "eV_Å²": {"r²SCAN": 1780.0, "ZBL": 1750.0}}}}, {"energy_eV": 3000, "area_Å²": {"r²SCAN": 0.545, "LDA": 0.544, "PBE0": 0.545, "ωB97M-V": 0.545, "Hartree–Fock": 0.546, "MP2": 0.546, "CCSD(T)": 0.546, "ZBL": 0.532, "Kr–C": 0.536, "Molière": 0.595}, "formulas'_errors_in_%_of_r²SCAN's_area": {"ZBL": -2.4, "Kr–C": -1.6, "Molière": 9.1}, "nuclear_stopping": {"Si on Rh": {"energy_in_the_laboratory_eV": 3819, "eV_Å²": {"r²SCAN": 701.0, "ZBL": 684.0}}, "Rh on Si": {"energy_in_the_laboratory_eV": 13992, "eV_Å²": {"r²SCAN": 2570.0, "ZBL": 2510.0}}}}]}, "electronic_states": {"about": "In r²SCAN. The screening is the energy as a share of the bare nuclei's repulsion. The spin is the excess of electrons with one spin over those with the other, or 2S. Where S² is well over S(S + 1), the determinant mixes several spin states, and its spin needn't be the true ground state's. Other methods' spins are given where their lowest configuration's differs. A dipole is positive if the second atom's end is. The next configuration's energy is over the lowest's, and is given only where one that was run lies within 1 eV. It has to differ in its numbers of σ, π, δ or φ electrons, or of doubly filled orbitals.", "values": [{"distance_Å": 0.2, "screening": 0.249, "electrons": "24 σ, 27 π, 8 δ", "spin": 1, "S²": 0.77, "highest_filled_level_eV": -5.6, "dipole_D": -0.22, "starts_tried": 5}, {"distance_Å": 0.25, "screening": 0.191, "electrons": "24 σ, 27 π, 8 δ", "spin": 1, "S²": 0.77, "highest_filled_level_eV": -5.76, "dipole_D": -1.32, "starts_tried": 7}, {"distance_Å": 0.3, "screening": 0.151, "electrons": "24 σ, 27 π, 8 δ", "spin": 1, "S²": 0.78, "highest_filled_level_eV": -5.82, "dipole_D": -2.24, "next_configuration_eV": 0.94, "starts_tried": 10}, {"distance_Å": 0.35, "screening": 0.122, "electrons": "25 σ, 26 π, 8 δ", "spin": 3, "S²": 3.77, "highest_filled_level_eV": -5.27, "dipole_D": -2.22, "next_configuration_eV": 0.6, "starts_tried": 13}, {"distance_Å": 0.4, "screening": 0.0995, "electrons": "25 σ, 26 π, 8 δ", "spin": 3, "S²": 3.75, "highest_filled_level_eV": -5.22, "dipole_D": -0.25, "next_configuration_eV": 0.69, "starts_tried": 13}, {"distance_Å": 0.45, "screening": 0.08, "electrons": "25 σ, 26 π, 8 δ", "spin": 3, "S²": 3.75, "highest_filled_level_eV": -5.25, "dipole_D": -0.2, "next_configuration_eV": 0.84, "starts_tried": 12}, {"distance_Å": 0.5, "screening": 0.0649, "electrons": "25 σ, 26 π, 8 δ", "spin": 3, "S²": 3.75, "highest_filled_level_eV": -5.7, "dipole_D": 0.27, "starts_tried": 11}, {"distance_Å": 0.6, "screening": 0.0444, "electrons": "24 σ, 27 π, 8 δ", "spin": 1, "S²": 0.75, "highest_filled_level_eV": -5.04, "dipole_D": 3.03, "spin_in_other_methods": {"Hartree–Fock": 3}, "next_configuration_eV": 0.17, "starts_tried": 10}, {"distance_Å": 0.7, "screening": 0.0314, "electrons": "25 σ, 26 π, 8 δ", "spin": 3, "S²": 3.76, "highest_filled_level_eV": -4.98, "dipole_D": 0.99, "spin_in_other_methods": {"LDA": 1, "PBE0": 1, "ωB97M-V": 1}, "next_configuration_eV": 0.11, "starts_tried": 11}, {"distance_Å": 0.8, "screening": 0.0224, "electrons": "25 σ, 26 π, 8 δ", "spin": 3, "S²": 3.76, "highest_filled_level_eV": -5.38, "dipole_D": 2.05, "starts_tried": 12}, {"distance_Å": 0.9, "screening": 0.0157, "electrons": "25 σ, 26 π, 8 δ", "spin": 3, "S²": 3.76, "highest_filled_level_eV": -4.68, "dipole_D": 3.42, "next_configuration_eV": 0.46, "starts_tried": 13}, {"distance_Å": 1.0, "screening": 0.0106, "electrons": "26 σ, 25 π, 8 δ", "spin": 1, "S²": 0.77, "highest_filled_level_eV": -3.48, "dipole_D": 3.55, "next_configuration_eV": 0.37, "starts_tried": 12}, {"distance_Å": 1.1, "screening": 0.00697, "electrons": "27 σ, 24 π, 8 δ", "spin": 1, "S²": 0.75, "highest_filled_level_eV": -3.36, "dipole_D": -2.45, "next_configuration_eV": 0.04, "starts_tried": 11}, {"distance_Å": 1.2, "screening": 0.00445, "electrons": "27 σ, 24 π, 8 δ", "spin": 1, "S²": 0.76, "highest_filled_level_eV": -3.54, "dipole_D": -2.03, "next_configuration_eV": 0.38, "starts_tried": 18}, {"distance_Å": 1.3, "screening": 0.00271, "electrons": "27 σ, 24 π, 8 δ", "spin": 1, "S²": 0.76, "highest_filled_level_eV": -3.76, "dipole_D": -1.43, "next_configuration_eV": 0.72, "starts_tried": 24}, {"distance_Å": 1.4, "screening": 0.00149, "electrons": "27 σ, 24 π, 8 δ", "spin": 1, "S²": 0.76, "highest_filled_level_eV": -3.97, "dipole_D": -0.88, "next_configuration_eV": 0.98, "starts_tried": 24}, {"distance_Å": 1.5, "screening": 0.000643, "electrons": "27 σ, 24 π, 8 δ", "spin": 1, "S²": 0.76, "highest_filled_level_eV": -4.12, "dipole_D": -0.42, "starts_tried": 24}, {"distance_Å": 1.6, "screening": 4.45e-05, "electrons": "27 σ, 24 π, 8 δ", "spin": 1, "S²": 0.76, "highest_filled_level_eV": -4.24, "dipole_D": -0.06, "starts_tried": 24}, {"distance_Å": 1.8, "screening": -0.000646, "electrons": "27 σ, 24 π, 8 δ", "spin": 1, "S²": 0.76, "highest_filled_level_eV": -4.41, "dipole_D": 0.38, "next_configuration_eV": 0.95, "starts_tried": 24}, {"distance_Å": 2.0, "screening": -0.000911, "electrons": "27 σ, 24 π, 8 δ", "spin": 1, "S²": 0.76, "highest_filled_level_eV": -4.37, "dipole_D": 0.6, "next_configuration_eV": 0.55, "starts_tried": 24}]}, "convergence_with_the_basis": [{"distance_Å": 0.35, "r²SCAN_eV": {"double_zeta": 3202.3, "triple_zeta": 3170.9, "quadruple_zeta": 3168.0}, "triple_over_quadruple_in_%": 0.1}, {"distance_Å": 0.8, "r²SCAN_eV": {"double_zeta": 256.6, "triple_zeta": 253.8, "quadruple_zeta": 253.3}, "triple_over_quadruple_in_%": 0.2}, {"distance_Å": 1.2, "r²SCAN_eV": {"double_zeta": 34.24, "triple_zeta": 33.62, "quadruple_zeta": 33.56}, "triple_over_quadruple_in_%": 0.2}, {"distance_Å": 1.5, "r²SCAN_eV": {"double_zeta": 4.208, "triple_zeta": 3.886, "quadruple_zeta": 3.864}, "triple_over_quadruple_in_%": 0.6}], "against_VASP": {"about": "How close VASP's PAW files can come. These are other runs than those above: r²SCAN without spin and with Fermi smearing of 0.3 eV, for the pair and its atoms, so that both codes treat spin and occupations alike. The values are free energies. VASP had its PBE-made files, a cubic box of 11 Å and the stated cutoff. Its error is against PySCF with all electrons, and includes those of its frozen cores, its overlapping spheres, its cutoff and its box, and that of PySCF's basis. The box's reached 3.5% in tests with Cs, at 3 eV. VASP's error is given as a percentage only where the all-electron repulsion is over 3 eV. A null is a run that didn't converge or finish, as VASP's may not where its spheres overlap far.", "values": [{"distance_Å": 0.8, "all_electrons_eV": 254.0, "VASP_eV": {"Si and Rh at 400 eV": 85.04, "Si and Rh_pv at 400 eV": 126.0, "Si_sv_GW and Rh_sv_GW at 900 eV": 297.3}, "error_in_%": {"Si and Rh at 400 eV": -66.5, "Si and Rh_pv at 400 eV": -50.4, "Si_sv_GW and Rh_sv_GW at 900 eV": 17.1}}, {"distance_Å": 0.9, "all_electrons_eV": 157.9, "VASP_eV": {"Si and Rh at 400 eV": 57.95, "Si and Rh_pv at 400 eV": 83.4, "Si_sv_GW and Rh_sv_GW at 900 eV": 173.6}, "error_in_%": {"Si and Rh at 400 eV": -63.3, "Si and Rh_pv at 400 eV": -47.2, "Si_sv_GW and Rh_sv_GW at 900 eV": 9.9}}, {"distance_Å": 1.0, "all_electrons_eV": 95.53, "VASP_eV": {"Si and Rh at 400 eV": 40.2, "Si and Rh_pv at 400 eV": 55.89, "Si_sv_GW and Rh_sv_GW at 900 eV": 103.0}, "error_in_%": {"Si and Rh at 400 eV": -57.9, "Si and Rh_pv at 400 eV": -41.5, "Si_sv_GW and Rh_sv_GW at 900 eV": 7.9}}, {"distance_Å": 1.1, "all_electrons_eV": 56.7, "VASP_eV": {"Si and Rh at 400 eV": 27.99, "Si and Rh_pv at 400 eV": 37.4, "Si_sv_GW and Rh_sv_GW at 900 eV": 60.53}, "error_in_%": {"Si and Rh at 400 eV": -50.6, "Si and Rh_pv at 400 eV": -34.0, "Si_sv_GW and Rh_sv_GW at 900 eV": 6.7}}, {"distance_Å": 1.2, "all_electrons_eV": 32.99, "VASP_eV": {"Si and Rh at 400 eV": 19.15, "Si and Rh_pv at 400 eV": 24.51, "Si_sv_GW and Rh_sv_GW at 900 eV": 34.67}, "error_in_%": {"Si and Rh at 400 eV": -41.9, "Si and Rh_pv at 400 eV": -25.7, "Si_sv_GW and Rh_sv_GW at 900 eV": 5.1}}, {"distance_Å": 1.3, "all_electrons_eV": 18.36, "VASP_eV": {"Si and Rh at 400 eV": 12.39, "Si and Rh_pv at 400 eV": 15.21, "Si_sv_GW and Rh_sv_GW at 900 eV": 19.0}, "error_in_%": {"Si and Rh at 400 eV": -32.5, "Si and Rh_pv at 400 eV": -17.1, "Si_sv_GW and Rh_sv_GW at 900 eV": 3.5}}, {"distance_Å": 1.4, "all_electrons_eV": 9.181, "VASP_eV": {"Si and Rh at 400 eV": 7.005, "Si and Rh_pv at 400 eV": 8.362, "Si_sv_GW and Rh_sv_GW at 900 eV": 9.43}, "error_in_%": {"Si and Rh at 400 eV": -23.7, "Si and Rh_pv at 400 eV": -8.9, "Si_sv_GW and Rh_sv_GW at 900 eV": 2.7}}, {"distance_Å": 1.5, "all_electrons_eV": 3.38, "VASP_eV": {"Si and Rh at 400 eV": 2.78, "Si and Rh_pv at 400 eV": 3.376, "Si_sv_GW and Rh_sv_GW at 900 eV": 3.494}, "error_in_%": {"Si and Rh at 400 eV": -17.7, "Si and Rh_pv at 400 eV": -0.1, "Si_sv_GW and Rh_sv_GW at 900 eV": 3.4}}, {"distance_Å": 1.6, "all_electrons_eV": -0.273, "VASP_eV": {"Si and Rh at 400 eV": -0.338, "Si and Rh_pv at 400 eV": -0.099, "Si_sv_GW and Rh_sv_GW at 900 eV": -0.22}}, {"distance_Å": 1.8, "all_electrons_eV": -3.833, "VASP_eV": {"Si and Rh at 400 eV": -3.771, "Si and Rh_pv at 400 eV": -3.741, "Si_sv_GW and Rh_sv_GW at 900 eV": -3.819}}, {"distance_Å": 2.0, "all_electrons_eV": -4.776, "VASP_eV": {"Si and Rh at 400 eV": -4.769, "Si and Rh_pv at 400 eV": -4.753, "Si_sv_GW and Rh_sv_GW at 900 eV": -4.772}}]}, "notes_on_the_results": {"doubts": ["At 2 Å MP2 is over 1.5 eV and over 10% from CCSD(T), so its second order isn't enough there."]}, "run_times": ["a free atom's levels in PySCF, in r²SCAN and then Hartree–Fock, to choose its frozen core, 2 runs (1 atoms): 2 to 23 s each on 16 vCPUs (AMD EPYC).", "all-electron runs of a free atom in PySCF: a search of its configurations in r²SCAN, and then LDA, PBE0, ωB97M-V, Hartree–Fock, MP2 and CCSD(T), 2 runs (1 atoms): 12 to 159 s each on 16 vCPUs (AMD EPYC, Intel Xeon).", "all-electron runs of the pair at each distance in PySCF: a search of its configurations in r²SCAN, and then LDA, PBE0, ωB97M-V, Hartree–Fock, MP2 and CCSD(T) (2 atoms): 2,148 s on 32 vCPUs (AMD EPYC).", "a search of the pair's configurations, in all-electron Hartree–Fock in PySCF (2 atoms): 914 s on 16 vCPUs (AMD EPYC).", "all-electron runs of a free atom in PySCF, from each high-spin filling of its s and d orbitals: r²SCAN, LDA, PBE0, ωB97M-V, Hartree–Fock, MP2 and CCSD(T) (1 atoms): 159 s on 16 vCPUs (AMD EPYC).", "all-electron r²SCAN single points without spin in PySCF, of the pair and its atoms (2 atoms): 114 s on 16 vCPUs (Intel Xeon)."]}